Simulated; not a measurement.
{"formula": "AgMg(SO4)2", "space_group": "C2/m", "property": "band gap and magnetic moments under pressure", "method": {"name": "r²SCAN, from cells of slightly less and more volume with the shape and atoms relaxed, at 0 K", "program": "dft", "known_error": "In our tests of r²SCAN on nine mostly stiff crystals without moments, the gap's dE/d ln V was on average 1.0 eV from the measured one and its dE/dP 7 meV per GPa, though a soft crystal's error per GPa can be many times that, and those tests say nothing of a magnet's slopes."}, "notes": ["The remaining notes are on the crystal's structure and ground state.", "r²SCAN can choose the wrong magnetic order, or give one to a crystal that really has none."], "caution": "Some of these results are doubtful; see the notes after them.", "structure": {"cell": {"a": 8.131, "b": 5.292, "c": 6.859, "beta": 93.72}, "sites": [["Ag", "2a", 0, 0, 0], ["Mg", "2c", 0, 0, 0.5], ["S", "4i", 0.3451, 0, 0.2661], ["O", "4i", 0.2334, 0, 0.4231], ["O", "4i", 0.2567, 0, 0.0695], ["O", "8j", 0.0484, 0.2713, 0.72]], "relaxed_in": "r²SCAN", "starting_structure": "a calculated one, made by putting other elements into a structure from the Materials Project or the Crystallography Open Database and relaxing it with the learned potential PET-OMat"}, "values": {"gap_slope_with_pressure_meV_per_GPa": null, "gap_slope_with_log_volume_eV": null, "least_direct_gap_slope_with_log_volume_eV": null, "log_moment_slope_with_log_volume": null, "hydrostatic_bulk_modulus_GPa": null}, "ground_state": {"method": "r²SCAN", "program": "dft", "energy_above_hull_meV_per_atom": 11, "band_gap_eV": 0.32, "magnetic_order": "antiferromagnetic"}, "notes_on_the_results": {"notes": ["Under pressure the cell has a strain that costs next to nothing, so no slope is given.", "Its elastic constants didn't settle whether the structure is mechanically stable, and these results are for it with its symmetry kept.", "The remaining notes are on the crystal's structure and ground state.", "The crystal lies 11 meV per atom above another structure of this formula, one built by analogy with a form of CuMgS₂O₈, in space group P2_1/c.", "Without a U, the gap in r²SCAN of a compound with moments on an open d shell can be several times too narrow."]}, "run_times": {"this_property": ["r²SCAN relaxation in a fixed cell, 7 runs (24 atoms, 144 k-points, spin-polarised, 6 steps): 42 to 62 s each on 16 vCPUs (AMD EPYC), summing to 6.2 min."]}}